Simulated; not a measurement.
{"fragment": "AlH2(acac)", "formula": "AlC5H9O2", "abbreviations": {"acac": "acetylacetonate, C5H7O2"}, "face": "Ni(111)", "about": "Part of a network of reactions for the thermal atomic layer deposition of Ni on itself. The slab was cut from the crystal at rev-vdW-DF2's lattice (a = 3.497 Å), and is 6.1 Å thick, with its lowest 50% of atoms held. It's a magnet in rev-vdW-DF2, with up to 0.7 μB on an atom, and the learned potentials that proposed its structures take no spin. In rev-vdW-DF2's tests of this slab with Cl, CO and an adatom, a finer k-mesh than the energies' moved an energy of adsorption by up to 0.01 eV (0.8%), a wider cell (where the site was the same) by 0.007 eV (0.4%), and more held layers by 0.01 eV (0.6%), where the percentages are of those energies' mean size. r²SCAN+rVV10 makes the clean slab a stronger magnet than rev-vdW-DF2 does (0.81 μB an atom against 0.65), and can stand apart on it: counted from CH₄ and H₂, it puts a C atom 0.48 eV higher, against at most 0.13 on the pure metals without spin.", "method": "Plane-wave PAW DFT. rev-vdW-DF2 made the structures and vibrations, from starts that learned potentials proposed, and r²SCAN+rVV10, optB88-vdW and RPBE are single points on those structures. optB88-vdW is close kin to rev-vdW-DF2, so their agreement shows little, and RPBE has no dispersion, so it binds large fragments too weakly. A star marks what is adsorbed. Each fragment is alone in its cell on a clean face, where a film that grows is crowded and rough. Energies are electronic, with no zero-point energy unless they say so. The slab is Ni64, with its lowest 32 atoms held, in a cell of 0.85 nm² by 22.5 Å, with a dipole correction. Its k-mesh is 2×2 shifted for structures and 3×3 shifted for energies, which are extrapolated from a Gaussian smearing of 0.2 eV. Each energy had a search for lower electronic states. rev-vdW-DF2's also tested for a magnet, and the other methods have spin only where it found one. Free molecules and solids were relaxed in rev-vdW-DF2 too, in cells and meshes of their own, and each method has one cutoff for them and the slab. Atoms count as bonded within 1.22 times the sum of their covalent radii plus 0.1 Å, and hollows of different stacking aren't told apart. Wavenumbers are with the slab held still, so by the reduced mass the stretch of a bond to one of its atoms is too low, by up to about half where that atom is much the lighter.", "search": "The learned potential PET-MAD relaxed 112 starts, which were made by docking it at random sites. It then tried 96 changes to the lowest. Another learned potential relaxed 144 more starts. DFT relaxed 7 of the proposed structures.", "known_errors": ["Against 9 binding energies of H, O and small molecules on Ru, Rh and Ir, derived from measurements, the mean absolute error was 0.33 eV (29% of the mean size) in rev-vdW-DF2, 0.49 (43%) in r²SCAN+rVV10, 0.33 (29%) in optB88-vdW and 0.29 (25%) in RPBE. In rev-vdW-DF2, all of them were too strong. RPBE's error is mostly that of NH₃ and two alkanes, which it binds too weakly or not at all. In rev-vdW-DF2, 7 differences between them of over 0.2 eV (0.61 on average) were 25% off, and 100% had the right sign. So rev-vdW-DF2 missed our pass mark (0.2 eV and 25%, with differences under 50% off and 85% right in sign). Trends between faces are barely tested. No measured case had a halogen, a precursor or a large ligand, or was on Mo or a compound.", "In all 26 whole reactions that were checked against tabulated enthalpies (of metal halides, carbonyls and RuO₄), all four methods put the way from the gaseous precursor to the film too far uphill, by a mean 1.6 to 1.9 eV a molecule (47% to 57% of the mean size). Their spread doesn't show this error, and how it's shared among the steps is unknown.", "A random 75 early fragments were searched again, about three times as hard and from another seed. In rev-vdW-DF2 that found a state over 0.1 eV lower (3% of a mean formation energy) in 6 of them, by at most 0.8 eV. The larger ones among them had had about 50 to 65 starts on PET-MAD, where later ones have 112."], "first_starts_that_became_something_else_on_PET-MAD": {"AlH(acac)* + H*": 66, "Al(acac)* + 2 H*": 31, "AlH(CH3C(O)CC(CH3)O)* + 2 H*": 6}, "adsorption_energy_eV": {"reaction": "AlH2(acac)(g) → AlH2(acac)*", "rev-vdW-DF2": -2.15, "r²SCAN+rVV10": -2.49, "optB88-vdW": -2.08, "RPBE": -0.12, "range": "2.37 eV, 139% of their mean size (0.41 eV without RPBE)", "signs": "agree"}, "formation_energy_eV": {"reaction": "Al(solid) + 5 CH4(g) + 2 H2O(g) → AlH2(acac)* + 7.5 H2(g)", "rev-vdW-DF2": 2.08, "r²SCAN+rVV10": 2.44, "optB88-vdW": 1.81, "RPBE": 5.06, "range": "3.25 eV, 114% of their mean size (0.63 eV without RPBE)", "signs": "agree"}, "desorption": {"about": "Whole, by detailed balance with an ideal gas, assuming that every collision sticks with no barrier, on 15 sites a nm². It may react sooner. The adsorbate's atoms vibrate harmonically on a rigid slab, with imaginary modes and those under 50 cm⁻¹ raised to that, which understates the entropy of what is loosely bound.", "°C": [200, 300, 400], "rev-vdW-DF2_zero_point_change_on_adsorbing_eV": -0.07, "free_energy_of_adsorption_at_10_Pa_eV": {"rev-vdW-DF2": [-0.75, -0.45, -0.15], "r²SCAN+rVV10": [-1.09, -0.79, -0.49], "optB88-vdW": [-0.67, -0.37, -0.08]}, "log10_rate_constant_per_s": {"rev-vdW-DF2": [-4.1, -0.1, 2.6], "r²SCAN+rVV10": [-7.7, -3.1, 0.1], "optB88-vdW": [-3.3, 0.5, 3.2], "range": [4.4, 3.6, 3.1]}, "unbound_at_this_structure_or_too_weakly_bound_for_a_rate_in": ["RPBE"]}, "in_rev-vdW-DF2": {"bonded": "Al to 3 Ni; C to 1 Ni (×2); O to 1 Ni; H to 1 Ni (×2)", "bonds_to_the_slab_Å": {"Al1–Ni(s)": [2.31, 2.39, 2.5], "C6–Ni(s)": [2.0], "O7–Ni(s)": [2.16], "C8–Ni(s)": [2.21], "H16–Ni(s)": [1.51], "H17–Ni(s)": [1.6]}, "own_bonds_Å": {"C2–C6": 1.51, "Al1–O7": 1.88, "C6–O7": 1.39, "C6–C8": 1.48, "C8–C10": 1.42, "C10–C11": 1.5, "Al1–O15": 1.82, "C10–O15": 1.31, "Al1–H17": 1.8}, "bader_charge_e": 0.19, "bader_charges_e": {"Al1": 2.27, "C2": 0.03, "C6": 0.45, "O7": -1.22, "C8": -0.14, "C10": 0.68, "C11": 0.02, "O15": -1.3}, "work_function_eV": {"clean": 5.33, "with_it": 4.15}, "d_band_centre_of_the_bonded_atoms_when_clean_eV": -1.46, "moment_of_the_cell_μB": {"clean": 41.45, "with_it": 39.71}, "largest_move_of_a_slab_atom_Å": 0.25, "wavenumbers_cm-1": "59 73 99 112 148 164 183 205 222 239 259 297 302 319 361 377 400 463 510 540 566 610 672 780 819 894 941 964 990 993 1004 1082 1177 1201 1338 1341 1356 1391 1396 1405 1407 1412 1439 1725 2891 2933 2964 2990 3007 3022 3042", "poses_and_their_eV_above_it_on_the_structures_mesh": [["Al to 3 Ni; C to 1 Ni (×2); O to 1 Ni; H to 1 Ni (×2)", 0.0], ["Al to 3 Ni; C to 1 Ni (×2); O to 1 Ni; H to 3 Ni; H to 1 Ni", 0.2]], "structure_Å": "Al1 0.00 0.00 1.83; C2 -4.00 -0.03 2.86; H3 -4.32 -1.04 2.56; H4 -4.84 0.66 2.74; H5 -3.71 -0.06 3.93; C6 -2.80 0.41 2.05; O7 -1.79 -0.54 2.06; C8 -2.39 1.83 2.20; H9 -3.23 2.51 2.42; C10 -1.17 2.21 2.81; C11 -0.99 3.57 3.41; H12 -0.05 4.01 3.07; H13 -0.92 3.47 4.51; H14 -1.82 4.24 3.16; O15 -0.16 1.39 2.99; H16 1.96 0.69 1.59; H17 0.56 -1.70 1.70; Ni(s) -0.77 0.68 -0.24; Ni(s) 0.50 -1.58 0.11; Ni(s) 1.69 0.63 0.10; Ni(s) -3.26 0.62 0.11; Ni(s) -2.01 -1.49 0.12; Ni(s) -2.01 2.71 0.21"}, "doubts": ["Some of these results are doubtful; see the notes after them."], "notes_on_the_results": {"doubts": ["It is 0.20 eV higher in rev-vdW-DF2 in the lowest pose found with no bond past the usual limit.", "It has a pose 0.19 eV lower in rev-vdW-DF2 that counts as broken, though its Al–H distance is only 2.24 Å, so its energy depends on where a bond is taken to end.", "In DFT 4 of its 7 starts didn't stay whole, and the lowest of those became AlH(acac)* + H*, so this minimum may be a high and short-lived one, whose energy is no guide to how strongly the face binds it."]}, "run_times": ["a search for a fragment's poses with the learned potential PET-MAD (81 atoms): 1,549 s on 16 vCPUs (Intel Xeon).", "relaxations with a learned potential, and not DFT (81 atoms): 29 s on one shared H100.", "rev-vdW-DF2 relaxation of a slab, 8 runs (64 to 81 atoms): 78 to 1,183 s each on 16 vCPUs (AMD EPYC, Intel Xeon).", "rev-vdW-DF2 single point on a slab, with a search for lower electronic states, 3 runs (64 to 81 atoms): 145 to 202 s each on 16 vCPUs (AMD EPYC, Intel Xeon).", "r²SCAN+rVV10 single point on a slab, with a search for lower electronic states, 2 runs (64 to 81 atoms): 550 to 2,219 s each on 16 vCPUs (Intel Xeon).", "optB88-vdW single point on a slab, with a search for lower electronic states, 2 runs (64 to 81 atoms): 158 to 487 s each on 16 vCPUs (AMD EPYC, Intel Xeon).", "RPBE single point on a slab, with a search for lower electronic states, 2 runs (64 to 81 atoms): 147 to 316 s each on 16 vCPUs (AMD EPYC, Intel Xeon).", "rev-vdW-DF2 force constants of an adsorbate by finite differences in the DFT code, 3 runs (81 atoms): 845 to 1,691 s each on 16 vCPUs (AMD EPYC, Intel Xeon)."]}